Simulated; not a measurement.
{"formula": "Na3Ca2PaO6", "space_group": "C2/m", "property": "refractive index and optical absorption", "method": {"name": "r²SCAN by independent particles, moved to HSE06's gap, without excitons, local fields, phonons or spin–orbit coupling", "program": "dft", "known_error": "In our tests on 54 crystals with direct gaps over 1.2 eV, it missed the refractive index measured below the gap by 3% on average, while Abbe numbers were about a quarter too high, and absorption near the edge was often only half the measured."}, "notes": ["If p, d or f levels of Pa form a band edge, spin–orbit coupling mixes them, which can brighten a weak or forbidden transition, though not one that parity forbids. r²SCAN misplaces the f levels of Pa, so the transitions from or to them are unreliable.", "The onsets share the error of HSE06's gap. In our three tests on gaps that end in an empty f level, HSE06 without spin–orbit coupling lay 0 to 1.1 eV above the measured optical gap.", "Coordinates of k are in the reciprocal axes of the conventional cell.", "The remaining notes are on the crystal's structure and ground state.", "Few compounds of Pa have been made, so a missing competing phase is likelier than usual.", "Where empty 5f levels set the gap, that in r²SCAN can be far narrower than a hybrid functional's, and we haven't tested it against measurement.", "With spin–orbit coupling a gap in r²SCAN is usually too narrow, so it needn't be nearer the real one than the gap without."], "caution": "Some of these results are doubtful; see the notes after them.", "structure": {"cell": {"a": 5.944, "b": 10.291, "c": 5.83, "beta": 109.97}, "sites": [["Na", "2a", 0, 0, 0], ["Na", "4g", 0, 0.3283, 0], ["Ca", "4h", 0, 0.1665, 0.5], ["Pa", "2d", 0, 0.5, 0.5], ["O", "4i", 0.2609, 0, 0.7131], ["O", "8j", 0.2284, 0.344, 0.7179]], "relaxed_in": "r²SCAN", "starting_structure": "a calculated one from the Alexandria database"}, "values": {"refractive_index_at_long_wavelengths": 1.77, "electronic_permittivity": 3.13, "refractive_index_at_589_nm": 1.79, "refractive_index_at_589_nm_by_polarisation": {"perpendicular to the ab plane": 1.75, "along b": 1.81, "along a": 1.82}, "birefringence_at_long_wavelengths": 0.064, "birefringence_at_589_nm": 0.068, "abbe_number": 45, "onset_of_direct_absorption_at_1_per_μm_eV": 5.53, "onset_above_band_gap_eV": 0.09, "onset_of_direct_absorption_at_10_per_μm_eV": 6.49, "direct_absorption_at_589_nm_per_μm": 0, "efficiency_of_an_ideal_solar_cell_0.5_μm_thick_by_direct_absorption_percent": 0.0}, "ground_state": {"method": "r²SCAN", "program": "dft", "energy_above_hull_meV_per_atom": 0, "magnetic_order": "none"}, "notes_on_the_results": {"notes": ["Every transition is moved up by 1.56 eV, which makes the least direct gap 5.45 eV, as in HSE06. That is also its band gap.", "The transition across r²SCAN's least direct gap, at the zone-boundary point k = (0, 1, 0.5), is forbidden or nearly so: its Kane energy 2|p|²/m is under 0.01 eV. The first transition at that point whose mean Kane energy is 1 eV or more lies 2.25 eV higher.", "The polarisations' onsets lie close together: their spread, from where one reaches 1 per μm to where all do, is 0.06 eV.", "Up to 12 eV, the mean ε₂, smoothed by 0.1 eV, has peaks of 2.6 at 7.0 eV and 4.5 at 8.8 eV.", "Spin–orbit coupling, which is left out, narrows the least direct gap by 0.24 eV, and may move the onsets by as much."]}, "run_times": {"this_property": ["HSE06 single point with band energies (12 atoms, 36 k-points, bands at 3 k-points): 40 s on 16 vCPUs (AMD EPYC).", "r²SCAN single point with independent-particle optics (12 atoms, 96 k-points, 24-point k-mesh for the optics, 107 bands, k·p interpolation between the k-points): 50 s on 4 vCPUs (Intel Xeon).", "r²SCAN single point with independent-particle optics (12 atoms, 96 k-points, 1 k-point for the optics, 44 empty bands): 19 s on 4 vCPUs (Intel Xeon).", "Together these used 15 vCPU-minutes."]}}